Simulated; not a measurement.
{"formula": "CsMnBr3", "space_group": "P6_3/mmc", "property": "relaxed structure and ground state", "method": {"name": "HSEsol", "program": "dft", "in_general": "The crystal is relaxed with density functional theory in a plane-wave PAW code, using HSEsol, a hybrid of PBEsol with a quarter of exact exchange at short range, with spin. DFT starts from a learned potential's guess (PET-MAD or PET-OMat) where that lies near the starting structure, and from the starting structure too where the guess goes far. A few collinear magnetic orders are tried wherever a moment survives, and the relaxation keeps the starting symmetry unless such an order lowers it. All this is at 0 K, for perfectly ordered crystals, without zero-point energy, spin–orbit coupling, a Hubbard U or long-range dispersion forces. Here r²SCAN relaxes each crystal first and searches its magnetic orders. HSEsol then relaxes it again on a coarser k-mesh, and its energy is corrected to the usual mesh by the change that r²SCAN shows between the two. In HSE06, where we tested it, that leaves an error of about 2 meV per atom in an insulator, and up to 20 in a metal. Where both functionals give a crystal no moments and a gap of over 0.15 eV, and r²SCAN shows that the coarser mesh displaces its structure, that is corrected in the same way.", "caveats": ["HSEsol keeps HSE06's screening length, which HSE06's authors chose partly by its agreement with 13 solids' measured band gaps, and this crystal may have been among them."]}, "values": {"volume_Å3_per_atom": 32.09, "density_g_per_cm3": 4.42, "formation_energy_eV_per_atom": -1.632, "band_gap_eV": 4.67, "least_direct_gap_eV": 4.67, "magnetic_order": "antiferromagnetic", "net_spin_moment_μB_per_formula_unit": 0.0, "largest_atomic_spin_moment_μB": 4.51}, "structure": {"cell": {"a": 7.602, "c": 6.413}, "sites": [["Cs", "2c", "1/3", "2/3", 0.25], ["Mn", "2a", 0, 0, 0], ["Br", "6h", 0.8386, 0.6772, 0.25]], "relaxed_in": "HSEsol", "starting_structure": "a measured one from the Crystallography Open Database", "before_relaxation": {"space_group": "P6_3/mmc", "cell": {"a": 7.618, "c": 6.519}, "sites": [["Cs", "2c", "1/3", "2/3", 0.25], ["Mn", "2a", 0, 0, 0], ["Br", "6h", 0.847, 0.694, 0.25]]}}, "measured": ["Measured at an unlisted temperature: a = 7.618 Å and c = 6.519 Å (Seifert and Dau, Zeitschrift für anorganische und allgemeine Chemie 391, 302, 1972; COD 1532232). The relaxed volume is 2.0% smaller. In the measured cell, the relaxed fractional coordinates put every atom within 0.12 Å of its measured place."], "notes_on_the_results": {"notes": ["Relaxed CsMnBr₃: space group P6_3/mmc, 10 atoms in the primitive cell, 32.09 Å³ per atom, 4.42 g/cm³", "Neighbours: Cs has 12 Br (6 at 3.80 and 6 at 3.92 Å) [CsBr₁₂ anticuboctahedron]. Mn has 6 Br at 2.66 Å [MnBr₆ octahedron]. Br has 2 Mn at 2.66 Å (74° apart) and 4 Cs (2 at 3.80 and 2 at 3.92 Å). The shortest Mn–Mn distance is 3.21 Å.", "Formation energy: −1.632 eV per atom, from bcc Cs (space group Im-3m), antiferromagnetic δ-Mn (space group Im-3m, not its usual form) and solid Br₂ (space group Cmce).", "Magnetism: antiferromagnetic, with no net moment. Spins are opposed in all of the Mn–Mn pairs at 3.21 Å. The spins form alternating (102) layers, 2.9 Å apart. The moments within atomic spheres, whose radii are about 0.4 of each atom's shortest bond and so grow with it, are Mn ±4.51 μB. r²SCAN searched the magnetic orders from six collinear starts, and its best with opposed spins was then relaxed in HSEsol, as were parallel spins. In HSEsol it lies 32 meV per Mn below them. In r²SCAN itself, the best order with opposed spins lies 32 meV per Mn below parallel spins.", "r²SCAN had relaxed the crystal to 33.13 Å³ per atom.", "Band gap (HSEsol): 4.67 eV, direct. That is in the zone of the magnetic cell, which is twice as large as the crystal's primitive cell and folds its bands. On this structure r²SCAN's gap is 3.26 eV, and its least direct gap is 3.27 eV."]}, "run_times": {"this_calculation": ["r²SCAN single point, 13 runs (spin-polarised): from 6 s (10 atoms, 12 k-points) to 16 s (10 atoms, 150 k-points) on 4 vCPUs (AMD EPYC), summing to 2.2 min.", "r²SCAN single point, 3 runs (20 atoms, spin-polarised): from 9 s (64 k-points) to 17 s (72 k-points) on 16 vCPUs, summing to 38 s.", "r²SCAN relaxation (10 atoms, 36 k-points, spin-polarised, 6 steps): 16 s on 4 vCPUs (AMD EPYC).", "r²SCAN relaxation (20 atoms, 18 k-points, spin-polarised, 5 steps): 8 s on 16 vCPUs (AMD EPYC).", "HSEsol single point, 4 runs (spin-polarised): from 32 s (10 atoms, 12 k-points) to 5.4 min (20 atoms, 6 k-points) on 16 vCPUs, summing to 8.7 min.", "PBEsol+U single point, 2 runs (spin-polarised): 5 s (10 atoms, 12 k-points) and 7 s (20 atoms, 4 k-points) on 4 vCPUs (AMD EPYC).", "HSEsol relaxation, 2 runs (spin-polarised, 4 steps): 2.0 min (10 atoms, 12 k-points) and 5.1 min (20 atoms, 6 k-points) on 16 vCPUs (AMD EPYC).", "r²SCAN single point with band energies, 3 runs (20 atoms, 64 k-points, spin-polarised): from 20 s (bands at 37 k-points) to 64 s (bands at 7 k-points) on 16 vCPUs, summing to 1.8 min.", "HSEsol single point with band energies (20 atoms, 8 k-points, bands at 4 k-points, spin-polarised): 5.2 min on 16 vCPUs (AMD EPYC).", "Together these used 6.5 vCPU-hours."]}}